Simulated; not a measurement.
{"formula": "Sc4AlN3", "space_group": "P6_3/mmc", "property": "plasma frequency and Fermi velocity", "method": {"name": "r²SCAN", "program": "The DFT code and BoltzTraP2 26.3.1", "known_error": "In our tests on 28 metals, its plasma frequencies missed the measured ones by 13% in the median and were mostly too high, most of all in the magnets Fe and FeSn, at 1.7 and 2.6 times the measured."}, "notes": ["BoltzTraP2 interpolated the bands from 644 irreducible k-points. The sums over the Fermi surface are at 300 K, without spin–orbit coupling. The plasma frequency is Drude's, unscreened. All electrons are taken to have one mean free path λ, which isn't calculated. Correlations that make electrons heavier are left out."], "structure": {"cell": {"a": 3.194, "c": 24.895}, "sites": [["Sc", "4e", 0, 0, 0.1524], ["Sc", "4f", "1/3", "2/3", 0.0507], ["Al", "2c", "1/3", "2/3", 0.25], ["N", "2a", 0, 0, 0], ["N", "4f", "1/3", "2/3", 0.6063]], "relaxed_in": "r²SCAN", "starting_structure": "a calculated one, made by putting other elements into a structure from the Materials Project or the Crystallography Open Database and relaxing it with the learned potential PET-OMat"}, "values": {"plasma_frequency_eV": 3.72, "rms_fermi_velocity_1e5_m_per_s": 5.32, "resistivity_times_mean_free_path_1e-16_ohm_m2": 19.6, "lowest_plasma_frequency_eV": 1.08, "highest_plasma_frequency_eV": 4.5, "resistivity_times_mean_free_path_along_best_axis_1e-16_ohm_m2": 13.6, "resistivity_times_mean_free_path_along_worst_axis_1e-16_ohm_m2": 186}, "ground_state": {"method": "r²SCAN", "program": "dft", "energy_above_hull_meV_per_atom": 38, "magnetic_order": "none"}, "notes_on_the_results": {"notes": ["The plasma frequency is 4.50 eV in the ab plane and 1.08 along c, with a root mean square of 3.72.", "The resistivity times λ is 13.6 × 10⁻¹⁶ Ω m² in the ab plane and 186 along c, with a harmonic mean of 19.6."]}, "run_times": {"this_property": ["r²SCAN single point with band energies, 7 runs (16 atoms, 288 k-points): from 8 s (bands at 54 k-points) to 22 s (bands at 644 k-points) on 16 vCPUs (AMD EPYC), summing to 1.8 min.", "BoltzTraP2, band interpolation and Boltzmann transport, 4 runs (16 atoms, 5 bands): from 5 s (255 irreducible k-points) to 8 s (644 irreducible k-points) on 4 vCPUs (Intel Xeon), summing to 25 s.", "Together these used 30 vCPU-minutes."]}}